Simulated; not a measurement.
{"formula": "YAuSnS3", "space_group": "Pnma", "property": "relaxed structure and formation energy", "method": {"name": "r²SCAN", "program": "dft", "known_error": "On compounds other than oxides and halides in our tests, it missed measured formation enthalpies by 0.06 eV per atom and volumes by 1.6% on average. Its competing phases and elements may have used any of our builds. Put on one zero, their energies agreed within 0.13 meV per atom in nine of ten, but about one magnetic run in fifty ended in another state."}, "notes": ["The values with spin–orbit coupling rest on a further run, with no atom moved. All the others leave it out.", "The hull is built from a list of measured and predicted phases of these elements, in the same method. Most of those were relaxed by a learned potential and then loosely by DFT, which in a few left the potential's cell as it was.", "In our tests the cohesive energies of 22 transition metals missed by 0.4 eV per atom on average, and a compound carries its elements' errors in proportion.", "A label such as S1 counts that element's sites, in the structure's order.", "Our list of phases has no other structure of this formula, so none was compared."], "values": {"formation_energy_eV_per_atom": -1.162, "energy_above_hull_meV_per_atom": 46, "cohesive_energy_eV_per_atom": 4.44, "band_gap_eV": 1.09, "gap_is_direct": true, "least_direct_gap_eV": 1.09, "density_g_per_cm3": 5.66, "volume_Å3_per_atom": 24.48, "magnetic_order": "none", "formation_energy_with_spin_orbit_eV_per_atom": -1.155, "band_gap_with_spin_orbit_eV": 1.04, "least_direct_gap_with_spin_orbit_eV": 1.06, "dimensions_of_bonding": 3, "is_polar": false, "nearest_neighbours_Å": {"Au–S": 2.33, "Sn–S": 2.7, "Y–S": 2.71}, "neighbours": {"Y": "6 S at 2.71 to 2.79 Å [YS₆ octahedron, angles 81 to 102°]", "Au": "2 S at 2.33 Å (164° apart) and 2 Sn at 3.00 Å", "Sn": "4 S (2 at 2.70, 1 at 2.75 and 1 at 3.16 Å) and 2 Au at 3.00 Å [SnS₄, all to one side, with angles of 76, 82, 97 and 146°]", "S1": "1 Au at 2.33 Å, 1 Sn at 2.75 Å and 2 Y at 2.79 Å", "S2": "2 Sn at 2.70 Å and 2 Y at 2.72 and 2.75 Å", "S3": "1 Au at 2.33 Å, 2 Y at 2.71 Å and 1 Sn at 3.16 Å"}, "shortest_distances_of_other_pairs_Å": {"Y–Au": 3.79}, "lowest_mixture_of_other_formulas": [{"formula": "Sn2S3", "space_group": "Pnma", "share_of_atoms": 0.417, "formation_energy_eV_per_atom": -0.491, "structure_is_from": "the Materials Project"}, {"formula": "Y2S3", "space_group": "Ia-3", "share_of_atoms": 0.417, "formation_energy_eV_per_atom": -2.408, "structure_is_by_analogy": true}, {"formula": "Au", "share_of_atoms": 0.167}], "energy_above_that_mixture_meV_per_atom": 46}, "structure": {"cell": {"a": 10.251, "b": 4.042, "c": 14.18}, "sites": [["Y", "4c", 0.0151, 0.25, 0.2386], ["Au", "4c", 0.2412, 0.25, 0.5972], ["Sn", "4c", 0.267, 0.25, 0.9412], ["S", "4c", 0.0175, 0.25, 0.6276], ["S", "4c", 0.2581, 0.25, 0.3159], ["S", "4c", 0.4672, 0.25, 0.6115]], "relaxed_in": "r²SCAN", "before_relaxation": {"source": "a calculated one from the Open Quantum Materials Database", "space_group": "Pnma", "cell": {"a": 10.273, "b": 4.065, "c": 14.322}, "sites": [["Y", "4c", 0.0152, 0.25, 0.236], ["Au", "4c", 0.2437, 0.25, 0.5983], ["Sn", "4c", 0.2707, 0.25, 0.9405], ["S", "4c", 0.0198, 0.25, 0.6317], ["S", "4c", 0.2563, 0.25, 0.3158], ["S", "4c", 0.4712, 0.25, 0.6097]]}}, "notes_on_the_results": {"notes": ["DFT reaches this structure both by itself and after a learned potential has taken the relaxation's first steps. No distortion of lower symmetry was looked for, except any that an order of spins or orbitals brings, so the crystal may be unstable against one.", "Through its 6 S, Y shares edges with 2 Y and 4 Sn, and corners with 2 Y (Y–S–Y 140°). Through its 4 S, Sn shares edges with 4 Y, and corners with 2 Sn (Sn–S–Sn 97°). That count leaves out Au.", "The formation energy is relative to hcp Y (ferromagnetic in r²SCAN, unlike the real metal; the moments lower that metal by about 40 meV per Y atom), fcc Au, grey Sn and orthorhombic S₈.", "The Y₂S₃ in the mixture lies 9 meV per atom below a measured form, which is in space group P2_1/m (COD 4030479).", "No moments survive from a start with parallel spins.", "The band gap is direct, at Γ. The conduction bands are as low at a point near k = (0, 0, 0.33), to within 0.01 eV. Here k is in the reciprocal axes of the conventional cell.", "At its size, the gap in r²SCAN is typically 20 to 40% too narrow, by our tests, and can be under half the real one."]}, "run_times": {"relaxation_and_ground_state": ["The learned potential PET-MAD, first guess at the structure, which DFT may not use (24 atoms): 12 s on 4 vCPUs (AMD EPYC).", "r²SCAN single point, 3 runs (24 atoms): from 22 s (12 k-points) to 56 s (20 k-points, spin-polarised) on 4 vCPUs (Intel Xeon), summing to 2.2 min.", "r²SCAN single point (24 atoms, 72 k-points): 11 s on 16 vCPUs (Intel Xeon).", "r²SCAN relaxation (24 atoms, 20 k-points, 7 steps): 12 s on 16 vCPUs (AMD EPYC).", "r²SCAN relaxation (24 atoms, 12 k-points, 6 steps): 51 s on 4 vCPUs (Intel Xeon).", "r²SCAN single point with band energies, 6 runs (24 atoms, 20 k-points): from 10 s (bands at 17 k-points) to 18 s (bands at 22 k-points) on 16 vCPUs (Intel Xeon), summing to 84 s.", "r²SCAN+SOC single point with band energies (24 atoms, 12 k-points, bands at 14 k-points): 18 s on 16 vCPUs (AMD EPYC).", "Together these used 46 vCPU-minutes."]}}